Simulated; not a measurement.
{"formula": "CrRh7", "space_group": "Fm-3m", "property": "magnetic moments under pressure", "method": {"name": "r²SCAN, from cells of slightly less and more volume with the shape and atoms relaxed, at 0 K", "program": "dft", "known_error": "In our tests of r²SCAN on three strongly magnetic metals, the net moment's fall with pressure was within 12% of the measured one in two of them, but three times too small in YFe₂, and in 29 crystals whose d ln m/d ln V was 1 or more, another meta-GGA found no magnetic order in half, and typically differed by a factor of two in the rest."}, "notes": ["The remaining notes are on the crystal's structure and ground state.", "r²SCAN can give a metal moments that are too large, or that the real one lacks, and can choose the wrong order."], "values": {"log_moment_slope_with_log_volume": 1.69, "hydrostatic_bulk_modulus_GPa": 257}, "structure": {"cell": {"a": 7.591}, "sites": [["Cr", "4a", 0, 0, 0], ["Rh", "4b", 0.5, 0.5, 0.5], ["Rh", "24d", 0, 0.25, 0.25]], "relaxed_in": "r²SCAN", "starting_structure": "a calculated one from the Alexandria database"}, "ground_state": {"method": "r²SCAN", "program": "dft", "energy_above_hull_meV_per_atom": 0, "magnetic_order": "ferromagnetic"}, "notes_on_the_results": {"notes": ["With 2% less and more volume (steps of 0.02 in ln V), and the shape and atoms relaxed, in the same magnetic order, the pressure changes by +5.39 and −4.87 GPa, which is a bulk modulus of 257 GPa.", "The integral of the spin density's size, which is 0.58 μB per atom, changes by −3.38% when squeezed and by +3.39% when stretched, so d ln m/d ln V is 1.69. The net moment changes by −0.005 and −0.007 μB per formula unit."]}, "run_times": {"this_property": ["r²SCAN relaxation in a fixed cell, 3 runs (8 atoms, 9×9×9 k-mesh, spin-polarised, 1 step): 5 to 7 s each on 16 vCPUs (AMD EPYC), summing to 18 s."]}}